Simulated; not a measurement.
{"material": "amorphous Si₀.₉Sc₀.₁O₁.₉₅ on Si", "family": "amorphous insulators on silicon, germanium and other cubic channels", "design": {"channel": "Si", "host": "Si", "guest": "Sc", "share": 0.1, "nitrogen": 0}, "what": "one periodic stack of amorphous Si₀.₉Sc₀.₁O₁.₉₅ and Si(001), with two interfaces", "formula": "Sc4O100Si127", "method": "A stack is periodic, with two abrupt interfaces on Si(001), and has no native oxide, interlayer, hydrogen or fixed charge. The insulator has just enough extra anions to take the electrons of the faces' cut bonds. The insulator was melted and quenched between the faces by the learned potential PET-MAD, with every mass set to 25 u, under restraints that keep the channel whole, its back bonds free of anions, the anions apart and the film unpolarised. Then r²SCAN relaxed it for up to about eight steps at one k-point, with the channel's inner planes held, and lined up the two sides by the potentials at their atoms. The insulator's edges are medians over 6 cells of the glass alone, which PET-MAD quenched and r²SCAN relaxed. They are from PBE0 with 1/ε∞ of exact exchange, in one snapshot of PET-MAD's zero-point and 300 K vibrations. The channel's edges are HSE06's at r²SCAN's lattice, with the valence edge raised as spin–orbit coupling raises r²SCAN's. The code is our DFT code, but for the channel's lattice and spin–orbit shift and the glass's ε∞, which are VASP's.", "check_against_measurements": {"summary": "This method failed its check, against internal photoemission from one group on 12 channels and photoemission from seven groups on silicon. Between channels, a change in the insulator's conduction edge over the channel's valence edge was 0.68 eV off (root mean square), where 0.5 was allowed and predicting no change gives 0.70. A change of insulator was 0.69 eV off for electrons, against 0.64, and 0.87 for holes, against 0.92. Without silica, both were about twice as far off as predicting no change. Against internal photoemission, the conduction edges of insulators other than silica lay 0.5 eV too low on silicon, on average, and 0.5 eV too high on germanium. Barriers for holes were 0.7 eV too high on average, and Al₂O₃'s and HfO₂'s on silicon 0.9 to 2.3 eV too high. Nine of the alloy channels weren't compared, SiGe among them. The channel's gap, which the barrier for electrons subtracts, is unchecked, as are the density, the permittivity and the bonds.", "properties": {}}, "caveats": ["The potential feels no long-range field, and it sets where the ions near the interface end up, and so the interface's dipole. Melting eight pairs again in r²SCAN moved their mean barriers by up to 0.7 eV, and the standard errors leave that out.", "A stack has a gap if r²SCAN gives it over 0.3 eV at its one k-point. The others are averaged in, and the mean is unsound if they are the majority.", "By our own rule, a cell is partly crystallised if its cations' strongest Bragg peak is over half a perfect crystal's. Glassy ones have 0.15 to 0.4 of it, and some lie between.", "The hybrid's gaps of these glasses can miss those of real films by about 2 eV either way. Silica's is 9.9 eV against a measured 8.9 (Afanas'ev and Stesmans, 2000)."], "against_photoemission": "This very pair wasn't compared. In the check's SiO₂ on Si, the insulator's conduction edge over the channel's valence edge is 0.11 eV below the median of 3 series of measurements (whose values span 0.2 eV), and the barrier for holes is 1.13 eV above the median of 5 series of measurements (whose values span 0.5 eV). This design may miss by another amount.", "this_stack": {"electron_barrier_ev": 3.687, "hole_barrier_ev": 4.323, "r2scan_gap_at_one_k_point_ev": 0.403}, "mean_of_all_stacks": {"electron_barrier_ev": 2.849, "hole_barrier_ev": 5.161, "percent_with_a_gap": 90.0}, "partly_crystallised": false, "strongest_bragg_peak_of_the_cations": 0.193, "mean_atom_of_the_channel_faces": {"bonds_to_insulator_anions": 1.938, "bonds_to_insulator_cations": 0.0, "bonds_along_the_face": 0.0, "share_with_under_four_bonds": 0.062}, "largest_force_left_ev_angstrom": 0.107, "quench_ps": 13.8, "structure_from_learned_potential": {"lattice_angstrom": [[10.88, 0.0, 0.0], [0.0, 10.88, 0.0], [0.0, 0.0, 32.108]], "sites_fractional": [["Si", 0.9521, 0.9532, 0.4265], ["Si", 0.2621, 0.284, 0.4136], ["Si", 0.0139, 0.549, 0.4248], ["Si", 0.2516, 0.7146, 0.4162], ["Si", 0.5245, 0.0149, 0.4199], ["Si", 0.7255, 0.2304, 0.4269], ["Si", 0.5602, 0.525, 0.4263], ["Si", 0.7499, 0.7502, 0.4081], ["Si", 0.1016, 0.3816, 0.3838], ["Si", 0.3743, 0.1281, 0.3822], ["Si", 0.1265, 0.8728, 0.3861], ["Si", 0.3901, 0.5996, 0.3795], ["Si", 0.6371, 0.3744, 0.381], ["Si", 0.8706, 0.1179, 0.3857], ["Si", 0.6181, 0.8792, 0.3736], ["Si", 0.8856, 0.6284, 0.3732], ["Si", 0.9929, 0.244, 0.3409], ["Si", 0.246, 0.0008, 0.341], ["Si", 0.0109, 0.7591, 0.3367], ["Si", 0.2476, 0.49, 0.3392], ["Si", 0.5025, 0.2547, 0.3394], ["Si", 0.7522, 0.0044, 0.3372], ["Si", 0.4933, 0.7437, 0.337], ["Si", 0.7539, 0.4981, 0.337], ["Si", 0.125, 0.125, 0.2965], ["Si", 0.375, 0.375, 0.2965], ["Si", 0.125, 0.625, 0.2965], ["Si", 0.375, 0.875, 0.2965], ["Si", 0.625, 0.125, 0.2965], ["Si", 0.875, 0.375, 0.2965], ["Si", 0.625, 0.625, 0.2965], ["Si", 0.875, 0.875, 0.2965], ["Si", 0.0, 0.0, 0.2541], ["Si", 0.25, 0.25, 0.2541], ["Si", 0.0, 0.5, 0.2541], ["Si", 0.25, 0.75, 0.2541], ["Si", 0.5, 0.0, 0.2541], ["Si", 0.75, 0.25, 0.2541], ["Si", 0.5, 0.5, 0.2541], ["Si", 0.75, 0.75, 0.2541], ["Si", 0.125, 0.375, 0.2118], ["Si", 0.375, 0.125, 0.2118], ["Si", 0.125, 0.875, 0.2118], ["Si", 0.375, 0.625, 0.2118], ["Si", 0.625, 0.375, 0.2118], ["Si", 0.875, 0.125, 0.2118], ["Si", 0.625, 0.875, 0.2118], ["Si", 0.875, 0.625, 0.2118], ["Si", 0.0, 0.25, 0.1694], ["Si", 0.25, 0.0, 0.1694], ["Si", 0.0, 0.75, 0.1694], ["Si", 0.25, 0.5, 0.1694], ["Si", 0.5, 0.25, 0.1694], ["Si", 0.75, 0.0, 0.1694], ["Si", 0.5, 0.75, 0.1694], ["Si", 0.75, 0.5, 0.1694], ["Si", 0.125, 0.125, 0.1271], ["Si", 0.375, 0.375, 0.1271], ["Si", 0.125, 0.625, 0.1271], ["Si", 0.375, 0.875, 0.1271], ["Si", 0.625, 0.125, 0.1271], ["Si", 0.875, 0.375, 0.1271], ["Si", 0.625, 0.625, 0.1271], ["Si", 0.875, 0.875, 0.1271], ["Si", 0.9962, 0.002, 0.083], ["Si", 0.2512, 0.2479, 0.0842], ["Si", 0.9957, 0.5052, 0.0874], ["Si", 0.2526, 0.7472, 0.083], ["Si", 0.5022, 0.0029, 0.0821], ["Si", 0.7387, 0.2601, 0.0853], ["Si", 0.4989, 0.5036, 0.0821], ["Si", 0.7476, 0.7583, 0.0819], ["Si", 0.1195, 0.3789, 0.0476], ["Si", 0.377, 0.1306, 0.0387], ["Si", 0.1216, 0.8702, 0.0415], ["Si", 0.3837, 0.6297, 0.0363], ["Si", 0.6198, 0.3818, 0.0372], ["Si", 0.8656, 0.1396, 0.0452], ["Si", 0.6323, 0.8893, 0.035], ["Si", 0.881, 0.6321, 0.0433], ["Si", 0.9665, 0.2906, 0.006], ["Si", 0.262, 0.9809, 0.0021], ["Si", 0.0322, 0.716, 0.9969], ["Si", 0.2312, 0.5043, 0.004], ["Si", 0.5145, 0.2382, 0.9914], ["Si", 0.7387, 0.0514, 0.9938], ["Si", 0.4822, 0.7922, 0.9916], ["Si", 0.7703, 0.501, 0.0009], ["Si", 0.7358, 0.5763, 0.9112], ["O", 0.3127, 0.9346, 0.5887], ["O", 0.9125, 0.0279, 0.7565], ["O", 0.6381, 0.9225, 0.8831], ["O", 0.5297, 0.597, 0.5589], ["Si", 0.0052, 0.6716, 0.904], ["O", 0.9212, 0.7821, 0.6121], ["O", 0.9216, 0.9505, 0.6726], ["O", 0.2535, 0.6238, 0.7504], ["O", 0.3018, 0.0177, 0.6668], ["O", 0.8377, 0.0895, 0.8324], ["Si", 0.954, 0.0728, 0.8039], ["Si", 0.0482, 0.3051, 0.5411], ["O", 0.6651, 0.7156, 0.7584], ["O", 0.6706, 0.2771, 0.5716], ["O", 0.3189, 0.3646, 0.4513], ["O", 0.8752, 0.7892, 0.7496], ["O", 0.8723, 0.3961, 0.9874], ["Si", 0.7335, 0.4985, 0.6966], ["O", 0.6214, 0.1221, 0.4317], ["Si", 0.4, 0.1222, 0.7926], ["O", 0.1149, 0.1235, 0.6275], ["O", 0.2383, 0.8301, 0.8232], ["O", 0.1243, 0.3517, 0.8496], ["O", 0.7307, 0.5902, 0.9623], ["O", 0.5476, 0.4654, 0.4716], ["O", 0.4458, 0.7086, 0.6495], ["Si", 0.7478, 0.3225, 0.8768], ["O", 0.9845, 0.01, 0.4717], ["O", 0.5135, 0.1111, 0.57], ["Sc", 0.3052, 0.7963, 0.6266], ["O", 0.9061, 0.9217, 0.5439], ["O", 0.1687, 0.3298, 0.5108], ["O", 0.4335, 0.4694, 0.6734], ["Si", 0.894, 0.5435, 0.5161], ["O", 0.1877, 0.0279, 0.9619], ["O", 0.572, 0.7403, 0.4969], ["O", 0.8439, 0.2478, 0.906], ["O", 0.6483, 0.4828, 0.7375], ["O", 0.453, 0.2874, 0.9476], ["O", 0.6476, 0.6722, 0.8874], ["Si", 0.1522, 0.2829, 0.8055], ["O", 0.3117, 0.4291, 0.8906], ["O", 0.0174, 0.7242, 0.6884], ["O", 0.4305, 0.7778, 0.7867], ["Si", 0.6394, 0.6646, 0.5345], ["Sc", 0.6403, 0.3613, 0.5165], ["O", 0.0259, 0.0866, 0.9026], ["Si", 0.6013, 0.1842, 0.6042], ["O", 0.7784, 0.2893, 0.7584], ["O", 0.3359, 0.0635, 0.5169], ["O", 0.9325, 0.5415, 0.467], ["Si", 0.9199, 0.1484, 0.9309], ["O", 0.1992, 0.5652, 0.8269], ["Si", 0.3821, 0.5628, 0.5664], ["O", 0.1038, 0.5582, 0.9003], ["O", 0.5271, 0.192, 0.7905], ["Si", 0.9427, 0.6718, 0.7299], ["O", 0.7285, 0.7592, 0.559], ["O", 0.3522, 0.8278, 0.5196], ["Si", 0.735, 0.8487, 0.7526], ["O", 0.6954, 0.4349, 0.906], ["Si", 0.6438, 0.0262, 0.6825], ["O", 0.5332, 0.7779, 0.9451], ["Si", 0.1569, 0.023, 0.6611], ["O", 0.0877, 0.3285, 0.5889], ["O", 0.294, 0.6661, 0.5842], ["Si", 0.9516, 0.0526, 0.7098], ["O", 0.7389, 0.5476, 0.5206], ["O", 0.2476, 0.2071, 0.9131], ["O", 0.9391, 0.6704, 0.538], ["O", 0.4748, 0.6365, 0.7271], ["O", 0.6467, 0.5831, 0.666], ["Sc", 0.651, 0.3415, 0.8], ["O", 0.4238, 0.2876, 0.519], ["Si", 0.4037, 0.3687, 0.6386], ["Si", 0.1285, 0.8883, 0.8514], ["O", 0.656, 0.1537, 0.7067], ["O", 0.5498, 0.5178, 0.8049], ["O", 0.1251, 0.8824, 0.6424], ["Si", 0.3194, 0.3302, 0.929], ["O", 0.8316, 0.045, 0.9533], ["O", 0.0043, 0.1617, 0.5335], ["Si", 0.1705, 0.0795, 0.9155], ["O", 0.641, 0.2313, 0.8594], ["O", 0.365, 0.8839, 0.9854], ["Si", 0.9861, 0.8288, 0.6549], ["O", 0.212, 0.9747, 0.8825], ["Si", 0.394, 0.1637, 0.548], ["O", 0.0093, 0.2179, 0.9645], ["Si", 0.1581, 0.5439, 0.7789], ["O", 0.2574, 0.4049, 0.9672], ["Si", 0.8759, 0.7866, 0.5642], ["O", 0.4429, 0.7922, 0.8686], ["O", 0.4229, 0.9994, 0.8228], ["O", 0.8461, 0.8447, 0.4338], ["O", 0.8561, 0.5719, 0.707], ["Si", 0.7714, 0.2477, 0.7119], ["O", 0.101, 0.0538, 0.706], ["O", 0.508, 0.9697, 0.6855], ["Si", 0.2811, 0.9418, 0.5409], ["O", 0.8735, 0.6103, 0.8945], ["Sc", 0.662, 0.0481, 0.8373], ["O", 0.1377, 0.6118, 0.9884], ["O", 0.1382, 0.6284, 0.4347], ["O", 0.8922, 0.1776, 0.6927], ["O", 0.3616, 0.0606, 0.7472], ["Si", 0.3785, 0.9752, 0.7081], ["O", 0.3261, 0.8334, 0.715], ["O", 0.9928, 0.7422, 0.949], ["O", 0.7444, 0.2879, 0.4727], ["O", 0.6648, 0.0747, 0.6327], ["O", 0.6225, 0.1389, 0.979], ["O", 0.0401, 0.193, 0.7949], ["Si", 0.3093, 0.3779, 0.5024], ["O", 0.685, 0.9373, 0.7873], ["O", 0.7565, 0.3631, 0.6783], ["O", 0.7172, 0.913, 0.7053], ["Si", 0.0065, 0.0135, 0.522], ["O", 0.3641, 0.7487, 0.4477], ["O", 0.1615, 0.3961, 0.7709], ["O", 0.3291, 0.5136, 0.5206], ["O", 0.7932, 0.3889, 0.8351], ["Si", 0.4486, 0.8138, 0.4828], ["Si", 0.1879, 0.2449, 0.6132], ["O", 0.3914, 0.4392, 0.594], ["O", 0.0446, 0.9643, 0.8199], ["O", 0.9434, 0.4107, 0.5323], ["Si", 0.3842, 0.8545, 0.8283], ["Si", 0.3599, 0.7232, 0.7474], ["O", 0.1357, 0.9461, 0.5306], ["Si", 0.5893, 0.5928, 0.766], ["O", 0.0286, 0.6025, 0.7632], ["O", 0.2859, 0.2053, 0.5782], ["Si", 0.1851, 0.4775, 0.8681], ["O", 0.4924, 0.9421, 0.4623], ["O", 0.2672, 0.3125, 0.6487], ["O", 0.2807, 0.205, 0.8056], ["Si", 0.502, 0.6012, 0.6762], ["Si", 0.5708, 0.7983, 0.896], ["O", 0.0483, 0.7795, 0.8724], ["O", 0.5073, 0.264, 0.634], ["O", 0.6586, 0.6417, 0.4268]]}, "structure_after_r2scan": {"lattice_angstrom": [[10.88, 0.0, 0.0], [0.0, 10.88, 0.0], [0.0, 0.0, 32.108]], "sites_fractional": [["Si", 0.9525, 0.945, 0.428], ["Si", 0.263, 0.2783, 0.4135], ["Si", 0.0158, 0.5441, 0.4258], ["Si", 0.2483, 0.7106, 0.4179], ["Si", 0.5247, 0.0124, 0.4229], ["Si", 0.725, 0.2241, 0.4284], ["Si", 0.5604, 0.5207, 0.4279], ["Si", 0.7502, 0.7454, 0.4113], ["Si", 0.1033, 0.3788, 0.3837], ["Si", 0.3766, 0.1223, 0.3827], ["Si", 0.1253, 0.8681, 0.3868], ["Si", 0.3907, 0.6, 0.3814], ["Si", 0.6377, 0.3707, 0.3827], ["Si", 0.87, 0.1113, 0.3874], ["Si", 0.6183, 0.8758, 0.3765], ["Si", 0.8846, 0.6256, 0.375], ["Si", 0.9912, 0.241, 0.3411], ["Si", 0.2446, 0.9982, 0.3411], ["Si", 0.0084, 0.7561, 0.3372], ["Si", 0.2492, 0.4919, 0.3394], ["Si", 0.5023, 0.2538, 0.3398], ["Si", 0.7498, 0.0015, 0.3382], ["Si", 0.4933, 0.7434, 0.3379], ["Si", 0.7531, 0.496, 0.3378], ["Si", 0.125, 0.125, 0.2965], ["Si", 0.375, 0.375, 0.2965], ["Si", 0.125, 0.625, 0.2965], ["Si", 0.375, 0.875, 0.2965], ["Si", 0.625, 0.125, 0.2965], ["Si", 0.875, 0.375, 0.2965], ["Si", 0.625, 0.625, 0.2965], ["Si", 0.875, 0.875, 0.2965], ["Si", 0.0, 0.0, 0.2541], ["Si", 0.25, 0.25, 0.2541], ["Si", 0.0, 0.5, 0.2541], ["Si", 0.25, 0.75, 0.2541], ["Si", 0.5, 0.0, 0.2541], ["Si", 0.75, 0.25, 0.2541], ["Si", 0.5, 0.5, 0.2541], ["Si", 0.75, 0.75, 0.2541], ["Si", 0.125, 0.375, 0.2118], ["Si", 0.375, 0.125, 0.2118], ["Si", 0.125, 0.875, 0.2118], ["Si", 0.375, 0.625, 0.2118], ["Si", 0.625, 0.375, 0.2118], ["Si", 0.875, 0.125, 0.2118], ["Si", 0.625, 0.875, 0.2118], ["Si", 0.875, 0.625, 0.2118], ["Si", 0.0, 0.25, 0.1694], ["Si", 0.25, 0.0, 0.1694], ["Si", 0.0, 0.75, 0.1694], ["Si", 0.25, 0.5, 0.1694], ["Si", 0.5, 0.25, 0.1694], ["Si", 0.75, 0.0, 0.1694], ["Si", 0.5, 0.75, 0.1694], ["Si", 0.75, 0.5, 0.1694], ["Si", 0.125, 0.125, 0.1271], ["Si", 0.375, 0.375, 0.1271], ["Si", 0.125, 0.625, 0.1271], ["Si", 0.375, 0.875, 0.1271], ["Si", 0.625, 0.125, 0.1271], ["Si", 0.875, 0.375, 0.1271], ["Si", 0.625, 0.625, 0.1271], ["Si", 0.875, 0.875, 0.1271], ["Si", 0.996, 0.0017, 0.0842], ["Si", 0.2512, 0.248, 0.0855], ["Si", 0.9955, 0.5053, 0.0881], ["Si", 0.2528, 0.7467, 0.0835], ["Si", 0.5025, 0.0031, 0.0823], ["Si", 0.7388, 0.2599, 0.0861], ["Si", 0.4981, 0.5044, 0.0831], ["Si", 0.7465, 0.7595, 0.0828], ["Si", 0.12, 0.3772, 0.0494], ["Si", 0.3753, 0.1316, 0.0402], ["Si", 0.1194, 0.8701, 0.043], ["Si", 0.3852, 0.6303, 0.0371], ["Si", 0.6191, 0.3829, 0.0391], ["Si", 0.8676, 0.1388, 0.0469], ["Si", 0.6337, 0.8894, 0.0353], ["Si", 0.8797, 0.6339, 0.0451], ["Si", 0.9663, 0.2914, 0.0084], ["Si", 0.2599, 0.9818, 0.005], ["Si", 0.0325, 0.7135, 0.9999], ["Si", 0.2332, 0.5022, 0.0069], ["Si", 0.5144, 0.2396, 0.995], ["Si", 0.7398, 0.0537, 0.9961], ["Si", 0.4815, 0.793, 0.9936], ["Si", 0.7689, 0.502, 0.004], ["Si", 0.7343, 0.5748, 0.9139], ["O", 0.3063, 0.9228, 0.5921], ["O", 0.914, 0.0159, 0.7595], ["O", 0.6312, 0.9237, 0.884], ["O", 0.5278, 0.5861, 0.5599], ["Si", 0.0055, 0.6659, 0.9064], ["O", 0.919, 0.7755, 0.6135], ["O", 0.9194, 0.9414, 0.6756], ["O", 0.2564, 0.6124, 0.7508], ["O", 0.3009, 0.0157, 0.6688], ["O", 0.8351, 0.0852, 0.8349], ["Si", 0.9514, 0.0676, 0.8063], ["Si", 0.0433, 0.2922, 0.543], ["O", 0.6605, 0.7071, 0.764], ["O", 0.6636, 0.2653, 0.5723], ["O", 0.3135, 0.3545, 0.453], ["O", 0.8704, 0.7772, 0.7522], ["O", 0.8717, 0.3979, 0.9915], ["Si", 0.7358, 0.4853, 0.701], ["O", 0.6182, 0.1199, 0.4377], ["Si", 0.3959, 0.1114, 0.7939], ["O", 0.1106, 0.1174, 0.6315], ["O", 0.2341, 0.8225, 0.8267], ["O", 0.1275, 0.3453, 0.8517], ["O", 0.7278, 0.5893, 0.9652], ["O", 0.5441, 0.4596, 0.4735], ["O", 0.4499, 0.6969, 0.6504], ["Si", 0.7428, 0.3239, 0.8782], ["O", 0.9897, 0.0011, 0.4734], ["O", 0.5063, 0.0969, 0.5713], ["Sc", 0.3046, 0.78, 0.6278], ["O", 0.9004, 0.9091, 0.5445], ["O", 0.1642, 0.3166, 0.5132], ["O", 0.4413, 0.4565, 0.6742], ["Si", 0.8923, 0.5312, 0.517], ["O", 0.1816, 0.0275, 0.9653], ["O", 0.5686, 0.7336, 0.499], ["O", 0.8433, 0.2532, 0.907], ["O", 0.6504, 0.4734, 0.7423], ["O", 0.4542, 0.2893, 0.9511], ["O", 0.6491, 0.6736, 0.8906], ["Si", 0.1504, 0.2766, 0.8069], ["O", 0.3131, 0.426, 0.8931], ["O", 0.01, 0.7143, 0.6899], ["O", 0.424, 0.7713, 0.787], ["Si", 0.6369, 0.6539, 0.535], ["Sc", 0.6373, 0.3523, 0.5162], ["O", 0.0263, 0.0904, 0.9047], ["Si", 0.5962, 0.1705, 0.6044], ["O", 0.7692, 0.2702, 0.7621], ["O", 0.3237, 0.0528, 0.5196], ["O", 0.9354, 0.5311, 0.4687], ["Si", 0.9186, 0.1529, 0.9318], ["O", 0.2029, 0.5589, 0.8283], ["Si", 0.3811, 0.5491, 0.567], ["O", 0.1054, 0.5534, 0.9022], ["O", 0.524, 0.1802, 0.7941], ["Si", 0.9417, 0.6623, 0.7324], ["O", 0.7257, 0.745, 0.5615], ["O", 0.3568, 0.8197, 0.5242], ["Si", 0.7308, 0.838, 0.7542], ["O", 0.6912, 0.434, 0.9088], ["Si", 0.6434, 0.0096, 0.6822], ["O", 0.5287, 0.7819, 0.9464], ["Si", 0.1561, 0.0137, 0.6633], ["O", 0.0845, 0.3184, 0.5907], ["O", 0.292, 0.6495, 0.5868], ["Si", 0.9535, 0.0419, 0.7128], ["O", 0.737, 0.5375, 0.5214], ["O", 0.2511, 0.203, 0.9172], ["O", 0.9368, 0.6559, 0.5409], ["O", 0.4766, 0.628, 0.7278], ["O", 0.6534, 0.574, 0.6706], ["Sc", 0.6432, 0.3365, 0.8017], ["O", 0.4168, 0.2756, 0.5206], ["Si", 0.4042, 0.3565, 0.6394], ["Si", 0.1268, 0.884, 0.8547], ["O", 0.6604, 0.1335, 0.7081], ["O", 0.5348, 0.5107, 0.8063], ["O", 0.1243, 0.8722, 0.6457], ["Si", 0.3207, 0.3286, 0.9316], ["O", 0.8296, 0.0506, 0.9548], ["O", 0.0017, 0.1472, 0.5372], ["Si", 0.1696, 0.0777, 0.9183], ["O", 0.638, 0.2298, 0.8617], ["O", 0.364, 0.8851, 0.9895], ["Si", 0.9832, 0.8206, 0.6564], ["O", 0.2096, 0.9682, 0.8869], ["Si", 0.3873, 0.1524, 0.5494], ["O", 0.0064, 0.2219, 0.9662], ["Si", 0.16, 0.5379, 0.7804], ["O", 0.2579, 0.4043, 0.9697], ["Si", 0.8729, 0.7746, 0.5652], ["O", 0.4418, 0.7835, 0.8692], ["O", 0.4154, 0.991, 0.825], ["O", 0.8463, 0.8378, 0.4382], ["O", 0.8612, 0.5518, 0.713], ["Si", 0.7703, 0.2321, 0.7151], ["O", 0.1024, 0.0388, 0.7091], ["O", 0.5067, 0.9564, 0.6864], ["Si", 0.276, 0.9291, 0.5438], ["O", 0.8738, 0.6034, 0.8983], ["Sc", 0.6583, 0.0465, 0.8372], ["O", 0.1389, 0.6103, 0.993], ["O", 0.1369, 0.626, 0.4386], ["O", 0.8969, 0.1699, 0.6975], ["O", 0.3631, 0.0483, 0.7486], ["Si", 0.3775, 0.9661, 0.7084], ["O", 0.3236, 0.8236, 0.7145], ["O", 0.9938, 0.7359, 0.9517], ["O", 0.7474, 0.2836, 0.4742], ["O", 0.6616, 0.0607, 0.633], ["O", 0.6225, 0.1408, 0.9831], ["O", 0.0355, 0.1894, 0.7974], ["Si", 0.3033, 0.3658, 0.5035], ["O", 0.6831, 0.9316, 0.7879], ["O", 0.7528, 0.3496, 0.6829], ["O", 0.7128, 0.8943, 0.7058], ["Si", 0.0042, 0.0003, 0.5236], ["O", 0.3537, 0.7468, 0.4519], ["O", 0.1599, 0.3901, 0.7728], ["O", 0.3242, 0.5007, 0.5224], ["O", 0.7827, 0.3928, 0.8364], ["Si", 0.4455, 0.8086, 0.4849], ["Si", 0.1848, 0.2366, 0.6154], ["O", 0.3945, 0.4267, 0.5951], ["O", 0.0435, 0.9635, 0.8244], ["O", 0.9381, 0.398, 0.5344], ["Si", 0.3803, 0.8454, 0.8292], ["Si", 0.3598, 0.7143, 0.7468], ["O", 0.1296, 0.9279, 0.5351], ["Si", 0.5838, 0.5843, 0.7682], ["O", 0.0321, 0.6027, 0.7667], ["O", 0.2843, 0.1928, 0.5818], ["Si", 0.187, 0.4725, 0.8696], ["O", 0.489, 0.9381, 0.4652], ["O", 0.2652, 0.3072, 0.6504], ["O", 0.2772, 0.1957, 0.8065], ["Si", 0.5068, 0.5897, 0.6768], ["Si", 0.568, 0.7977, 0.897], ["O", 0.0455, 0.7761, 0.8756], ["O", 0.5044, 0.2478, 0.636], ["O", 0.6614, 0.6365, 0.4318]]}, "definitions": "The barrier for holes is the channel's valence edge less the insulator's, and that for electrons is the insulator's conduction edge less the channel's. By our own rule, the glass's valence edge passes over one filled level for every 20 anions, which in oxides usually puts it 0.2 to 0.7 eV under the highest, and with nitrogen can put it further. Its conduction edge passes over up to as many empty levels that are spread over fewer than ten atoms.", "run_times": ["r²SCAN and HSE06 on the channel's crystal in our DFT code (8 atoms): 26 s on 16 vCPUs (Intel Xeon).", "melt, quench and vibrations of the glass with PET-MAD, 6 runs (115 atoms): 929 to 3,135 s each on 4 vCPUs (AMD EPYC, Intel Xeon).", "r²SCAN relaxation of the glass in our DFT code, 6 runs (115 atoms): 183 to 496 s each on 16 vCPUs (AMD EPYC, Intel Xeon).", "levels of the glass in our DFT code, once with HSE06 and twice with dielectric-dependent PBE0, 6 runs (115 atoms): 244 to 432 s each on 16 vCPUs (AMD EPYC, Intel Xeon).", "melt and quench of the insulator on the channel with PET-MAD, 10 runs (231 atoms): 555 to 1,466 s each on 16 vCPUs (AMD EPYC, Intel Xeon).", "r²SCAN relaxation of the stack in our DFT code, 10 runs (231 atoms): 99 to 175 s each on 16 vCPUs (AMD EPYC, Intel Xeon)."]}